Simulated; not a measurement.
{"formula": "La2SiO5", "space_group": "C2/c", "property": "vacancy", "of": {"defect": "O vacancy", "site": ["O", "8f", 0.2067, 0.13, 0.6649], "charge": 0}, "method": {"name": "r²SCAN supercell, relaxed in a fixed cell", "program": "dft", "known_error": "In 25 pure metals the vacancy's energy was 0.3 eV from the measured one on average and up to 1.1 eV off, and O's in twelve oxides 0.8 eV and up to 1.9; no alloy or metallic compound was checked, and of magnetic compounds only two oxides, whose O vacancies were 0.3 and 0.9 eV too high."}, "notes": ["It is in a supercell of 96 atoms that repeats every 11.1 Å.", "In the compound the chemical potential of O is at most its element's, and wherever it is lower, the vacancy costs less by as much.", "Only the neutral defect was calculated, though in a crystal with a gap a charged one may cost less.", "An element's sites are numbered in the order in which the structure lists them.", "The remaining notes are on the crystal's structure and ground state.", "The gap in r²SCAN is typically 20 to 30% too narrow, by our tests."], "caution": "The crystal's structure or ground state is in some doubt; see the notes after the results.", "values": {"formation_energy_with_its_atom_put_in_its_element_eV": 6.07, "the_same_with_no_atom_moved_eV": 6.38, "element_as": "O₂ molecules", "change_of_net_moment_muB": 0.0}, "structure": {"cell": {"a": 14.846, "b": 7.052, "c": 11.072, "beta": 121.6}, "sites": [["La", "8f", 0.0369, 0.2495, 0.4628], ["La", "8f", 0.1461, 0.1235, 0.8313], ["Si", "8f", 0.1787, 0.4153, 0.3126], ["O", "8f", 0.0167, 0.0891, 0.8947], ["O", "8f", 0.0964, 0.5143, 0.1589], ["O", "8f", 0.118, 0.2203, 0.3124], ["O", "8f", 0.1913, 0.4448, 0.9386], ["O", "8f", 0.2067, 0.13, 0.6649]], "relaxed_in": "r²SCAN", "starting_structure": "a calculated one from the Alexandria database"}, "ground_state": {"method": "r²SCAN", "program": "dft", "energy_above_hull_meV_per_atom": 23, "magnetic_order": "none"}, "notes_on_the_results": {"notes": ["Of the sites that DFT relaxed, the cheapest is O5.", "Relaxing moves the nearest atom, Si, by 0.21 Å inwards.", "The crystal's gap in r²SCAN is 5.13 eV, and the vacancy leaves 2.0 electrons in it, about 2.1 eV above the valence band.", "A learned potential (PET-OMat) gave DFT its first guesses, and found no other low minimum by pushing the atoms around this vacancy. Also relaxed: O4, 0.13 eV higher (its largest move is Si's 0.19 Å and its highest filled level lies about 2.0 eV above the valence band); O2, 0.14 eV higher (its largest move is Si's 0.16 Å and its highest filled level lies about 2.1 eV above the valence band); O3, 0.18 eV higher (its largest move is O's 0.27 Å and its highest filled level lies about 2.0 eV above the valence band); O1, 0.98 eV higher.", "The remaining notes are on the crystal's structure and ground state.", "The crystal lies 23 meV per atom above another structure of this formula, one from the Materials Project in space group P2_1/c."]}, "run_times": {"this_property": ["The learned potential PET-OMat, relaxations of a supercell with a vacancy (95 atoms, 5 defect positions): 2.9 min on 16 vCPUs (AMD EPYC).", "r²SCAN relaxation in a fixed cell, 6 runs (4 k-points): from 39 s (96 atoms, 5 steps) to 62 s (95 atoms, 8 steps) on 16 vCPUs (AMD EPYC), summing to 5.0 min.", "r²SCAN single point, 19 runs: from 12 s (32 atoms, 54 k-points) to 97 s (95 atoms, 4 k-points, spin-polarised) on 16 vCPUs (AMD EPYC), summing to 15 min.", "r²SCAN single point (32 atoms, 12 k-points): 16 s on 4 vCPUs (AMD EPYC).", "Together these used 6.0 vCPU-hours.", "Its runs, timed or not, include those on the perfect crystal, but not any shared ones behind its element's energy."]}}